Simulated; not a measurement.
{"series": "Monolayers of α-In₂Se₃'s type, with X–Al–Se–In–X from the bottom", "what_changes": "the element X", "about": "These values are gathered from the members' own records, and the series may have further members that aren't given here. A pair of members is compared in the methods that have both. The methods disagree on it if two put it in opposite orders, each by more than any stated margin, and it's otherwise too close to tell if one is within that margin. Signs are counted likewise. A percentage is null where the mean size is within the margin. Agreement between methods doesn't show that they're right.", "quantities": [{"quantity": "the size of the polarisation, in pC/m", "methods_and_checks": ["Plane-wave PAW DFT in VASP, for free-standing layers with static nuclei, each in its method's own structure. Any values in HSE06 or the RPA are instead single points on the r²SCAN+rVV10 structures. Each layer's type of structure is assumed, and it may never have been made in that form. The cell is hexagonal, with 5 atoms. In the polar form the planes are stacked as AbBcA from the bottom, so that the lower metal is fourfold and the upper one sixfold, and reversal swaps those. The polar shift is the middle anion's height over the metals' mean. A metal counts as sixfold if its second distance to that anion is under 1.38 times its first, unless both metals' are over 1.3 times and they have slid over 0.3 of the lattice constant from the stacking AbCaB. The barrier is the top of the path over the polar form, with that form's lattice held. Polarisations, energies and gaps weren't checked against measurements. r²SCAN+rVV10's polar displacements are 21% off those measured in bulk crystals."], "members": [{"member": "AlInSeTe₂ (Te–Al–Se–In–Te from the bottom)", "note": "Its two polarities differ, and r²SCAN+rVV10's barrier back is 48 meV. In PBEsol and LDA its energies are single points with 18×18 k-points, which is finer than in most cases. Its own record lists a doubt.", "r²SCAN+rVV10": 10.14, "r²SCAN": 9.8, "PBEsol": 9.37, "LDA": 9.59, "HSE06": 10.14}, {"member": "AlInS₂Se (S–Al–Se–In–S from the bottom)", "note": "In r²SCAN+rVV10, r²SCAN, PBEsol and LDA another form lies lower. In PBEsol and LDA its path has a deeper well, and so a climb that is greater than the barrier. Its two polarities differ, and r²SCAN+rVV10's barrier back is 38 meV.", "r²SCAN+rVV10": 16.72, "r²SCAN": 16.54, "PBEsol": 14.89, "LDA": 15.2, "HSE06": 16.84}], "agreement": {"margin": 0.1, "all methods": {"on_each_member's_sign": {"agree": 2, "disagree": 0}, "on_each_pair's_order": {"agree": 1, "disagree": 0}}, "r²SCAN against r²SCAN+rVV10": {"on_each_member's_sign": {"agree": 2, "disagree": 0}, "on_each_pair's_order": {"agree": 1, "disagree": 0}, "mean_difference": -0.26, "mean_absolute_difference_as_percent_of_the_mean_size": 1.9, "mean_absolute_difference_in_changes_between_members_as_percent_of_their_mean_size": 2.4}, "PBEsol against r²SCAN+rVV10": {"on_each_member's_sign": {"agree": 2, "disagree": 0}, "on_each_pair's_order": {"agree": 1, "disagree": 0}, "mean_difference": -1.3, "mean_absolute_difference_as_percent_of_the_mean_size": 9.7, "mean_absolute_difference_in_changes_between_members_as_percent_of_their_mean_size": 16.1}, "LDA against r²SCAN+rVV10": {"on_each_member's_sign": {"agree": 2, "disagree": 0}, "on_each_pair's_order": {"agree": 1, "disagree": 0}, "mean_difference": -1.04, "mean_absolute_difference_as_percent_of_the_mean_size": 7.7, "mean_absolute_difference_in_changes_between_members_as_percent_of_their_mean_size": 14.7}, "HSE06 against r²SCAN+rVV10": {"on_each_member's_sign": {"agree": 2, "disagree": 0}, "on_each_pair's_order": {"agree": 1, "disagree": 0}, "mean_difference": 0.06, "mean_absolute_difference_as_percent_of_the_mean_size": 0.4, "mean_absolute_difference_in_changes_between_members_as_percent_of_their_mean_size": 1.8}}}, {"quantity": "the barrier to uniform reversal with the lattice held, in meV per cell", "methods_and_checks": ["Plane-wave PAW DFT in VASP, for free-standing layers with static nuclei, each in its method's own structure. Any values in HSE06 or the RPA are instead single points on the r²SCAN+rVV10 structures. Each layer's type of structure is assumed, and it may never have been made in that form. The cell is hexagonal, with 5 atoms. In the polar form the planes are stacked as AbBcA from the bottom, so that the lower metal is fourfold and the upper one sixfold, and reversal swaps those. The polar shift is the middle anion's height over the metals' mean. A metal counts as sixfold if its second distance to that anion is under 1.38 times its first, unless both metals' are over 1.3 times and they have slid over 0.3 of the lattice constant from the stacking AbCaB. The barrier is the top of the path over the polar form, with that form's lattice held. Polarisations, energies and gaps weren't checked against measurements. r²SCAN+rVV10's polar displacements are 21% off those measured in bulk crystals."], "members": [{"member": "AlInSeTe₂ (Te–Al–Se–In–Te from the bottom)", "note": "Its two polarities differ, and r²SCAN+rVV10's barrier back is 48 meV. In PBEsol and LDA its energies are single points with 18×18 k-points, which is finer than in most cases. Its own record lists a doubt.", "r²SCAN+rVV10": 346.12, "r²SCAN": 340.56, "PBEsol": 222.43, "LDA": 231.07, "HSE06": 264.58}, {"member": "AlInS₂Se (S–Al–Se–In–S from the bottom)", "note": "In r²SCAN+rVV10, r²SCAN, PBEsol and LDA another form lies lower. In PBEsol and LDA its path has a deeper well, and so a climb that is greater than the barrier. Its two polarities differ, and r²SCAN+rVV10's barrier back is 38 meV.", "r²SCAN+rVV10": 186.82, "r²SCAN": 204.22, "PBEsol": 23.3, "LDA": 20.99, "HSE06": 126.77}], "agreement": {"margin": 0.5, "all methods": {"on_each_member's_sign": {"agree": 2, "disagree": 0}, "on_each_pair's_order": {"agree": 1, "disagree": 0}}, "r²SCAN against r²SCAN+rVV10": {"on_each_member's_sign": {"agree": 2, "disagree": 0}, "on_each_pair's_order": {"agree": 1, "disagree": 0}, "mean_difference": 5.92, "mean_absolute_difference_as_percent_of_the_mean_size": 4.3, "mean_absolute_difference_in_changes_between_members_as_percent_of_their_mean_size": 14.4}, "PBEsol against r²SCAN+rVV10": {"on_each_member's_sign": {"agree": 2, "disagree": 0}, "on_each_pair's_order": {"agree": 1, "disagree": 0}, "mean_difference": -144.0, "mean_absolute_difference_as_percent_of_the_mean_size": 53.9, "mean_absolute_difference_in_changes_between_members_as_percent_of_their_mean_size": 25.0}, "LDA against r²SCAN+rVV10": {"on_each_member's_sign": {"agree": 2, "disagree": 0}, "on_each_pair's_order": {"agree": 1, "disagree": 0}, "mean_difference": -140.0, "mean_absolute_difference_as_percent_of_the_mean_size": 52.7, "mean_absolute_difference_in_changes_between_members_as_percent_of_their_mean_size": 31.9}, "HSE06 against r²SCAN+rVV10": {"on_each_member's_sign": {"agree": 2, "disagree": 0}, "on_each_pair's_order": {"agree": 1, "disagree": 0}, "mean_difference": -70.8, "mean_absolute_difference_as_percent_of_the_mean_size": 26.6, "mean_absolute_difference_in_changes_between_members_as_percent_of_their_mean_size": 13.5}}}, {"quantity": "the energy with sixfold metals and the middle anion centred (AbCaB) over the polar form's, on that form's lattice, in meV per cell", "methods_and_checks": ["Plane-wave PAW DFT in VASP, for free-standing layers with static nuclei, each in its method's own structure. Any values in HSE06 or the RPA are instead single points on the r²SCAN+rVV10 structures. Each layer's type of structure is assumed, and it may never have been made in that form. The cell is hexagonal, with 5 atoms. In the polar form the planes are stacked as AbBcA from the bottom, so that the lower metal is fourfold and the upper one sixfold, and reversal swaps those. The polar shift is the middle anion's height over the metals' mean. A metal counts as sixfold if its second distance to that anion is under 1.38 times its first, unless both metals' are over 1.3 times and they have slid over 0.3 of the lattice constant from the stacking AbCaB. The barrier is the top of the path over the polar form, with that form's lattice held. Polarisations, energies and gaps weren't checked against measurements. r²SCAN+rVV10's polar displacements are 21% off those measured in bulk crystals."], "members": [{"member": "AlInSeTe₂ (Te–Al–Se–In–Te from the bottom)", "note": "Its two polarities differ, and r²SCAN+rVV10's barrier back is 48 meV. In PBEsol and LDA its energies are single points with 18×18 k-points, which is finer than in most cases. Its own record lists a doubt.", "r²SCAN+rVV10": 671.08, "r²SCAN": 741.69, "PBEsol": 460.28, "LDA": 435.09, "HSE06": 709.18}, {"member": "AlInS₂Se (S–Al–Se–In–S from the bottom)", "note": "In r²SCAN+rVV10, r²SCAN, PBEsol and LDA another form lies lower. In PBEsol and LDA its path has a deeper well, and so a climb that is greater than the barrier. Its two polarities differ, and r²SCAN+rVV10's barrier back is 38 meV.", "r²SCAN+rVV10": 161.46, "r²SCAN": 211.34, "PBEsol": -21.92, "LDA": -33.93, "HSE06": 166.42}], "agreement": {"margin": 0.5, "all methods": {"on_each_member's_sign": {"agree": 1, "disagree": 1}, "on_each_pair's_order": {"agree": 1, "disagree": 0}}, "r²SCAN against r²SCAN+rVV10": {"on_each_member's_sign": {"agree": 2, "disagree": 0}, "on_each_pair's_order": {"agree": 1, "disagree": 0}, "mean_difference": 60.2, "mean_absolute_difference_as_percent_of_the_mean_size": 14.5, "mean_absolute_difference_in_changes_between_members_as_percent_of_their_mean_size": 4.1}, "PBEsol against r²SCAN+rVV10": {"on_each_member's_sign": {"agree": 1, "disagree": 1}, "on_each_pair's_order": {"agree": 1, "disagree": 0}, "mean_difference": -197.0, "mean_absolute_difference_as_percent_of_the_mean_size": 47.3, "mean_absolute_difference_in_changes_between_members_as_percent_of_their_mean_size": 5.4}, "LDA against r²SCAN+rVV10": {"on_each_member's_sign": {"agree": 1, "disagree": 1}, "on_each_pair's_order": {"agree": 1, "disagree": 0}, "mean_difference": -216.0, "mean_absolute_difference_as_percent_of_the_mean_size": 51.8, "mean_absolute_difference_in_changes_between_members_as_percent_of_their_mean_size": 8.0}, "HSE06 against r²SCAN+rVV10": {"on_each_member's_sign": {"agree": 2, "disagree": 0}, "on_each_pair's_order": {"agree": 1, "disagree": 0}, "mean_difference": 21.5, "mean_absolute_difference_as_percent_of_the_mean_size": 5.2, "mean_absolute_difference_in_changes_between_members_as_percent_of_their_mean_size": 6.5}}}, {"quantity": "the polar shift, in Å", "methods_and_checks": ["Plane-wave PAW DFT in VASP, for free-standing layers with static nuclei, each in its method's own structure. Any values in HSE06 or the RPA are instead single points on the r²SCAN+rVV10 structures. Each layer's type of structure is assumed, and it may never have been made in that form. The cell is hexagonal, with 5 atoms. In the polar form the planes are stacked as AbBcA from the bottom, so that the lower metal is fourfold and the upper one sixfold, and reversal swaps those. The polar shift is the middle anion's height over the metals' mean. A metal counts as sixfold if its second distance to that anion is under 1.38 times its first, unless both metals' are over 1.3 times and they have slid over 0.3 of the lattice constant from the stacking AbCaB. The barrier is the top of the path over the polar form, with that form's lattice held. Polarisations, energies and gaps weren't checked against measurements. r²SCAN+rVV10's polar displacements are 21% off those measured in bulk crystals."], "members": [{"member": "AlInSeTe₂ (Te–Al–Se–In–Te from the bottom)", "note": "Its two polarities differ, and r²SCAN+rVV10's barrier back is 48 meV. In PBEsol and LDA its energies are single points with 18×18 k-points, which is finer than in most cases. Its own record lists a doubt.", "r²SCAN+rVV10": 0.321, "r²SCAN": 0.319, "PBEsol": 0.342, "LDA": 0.343}, {"member": "AlInS₂Se (S–Al–Se–In–S from the bottom)", "note": "In r²SCAN+rVV10, r²SCAN, PBEsol and LDA another form lies lower. In PBEsol and LDA its path has a deeper well, and so a climb that is greater than the barrier. Its two polarities differ, and r²SCAN+rVV10's barrier back is 38 meV.", "r²SCAN+rVV10": 0.249, "r²SCAN": 0.249, "PBEsol": 0.265, "LDA": 0.266}], "agreement": {"margin": 0.01, "all methods": {"on_each_member's_sign": {"agree": 2, "disagree": 0}, "on_each_pair's_order": {"agree": 1, "disagree": 0}}, "r²SCAN against r²SCAN+rVV10": {"on_each_member's_sign": {"agree": 2, "disagree": 0}, "on_each_pair's_order": {"agree": 1, "disagree": 0}, "mean_difference": -0.001, "mean_absolute_difference_as_percent_of_the_mean_size": 0.4, "mean_absolute_difference_in_changes_between_members_as_percent_of_their_mean_size": 2.8}, "PBEsol against r²SCAN+rVV10": {"on_each_member's_sign": {"agree": 2, "disagree": 0}, "on_each_pair's_order": {"agree": 1, "disagree": 0}, "mean_difference": 0.0185, "mean_absolute_difference_as_percent_of_the_mean_size": 6.5, "mean_absolute_difference_in_changes_between_members_as_percent_of_their_mean_size": 6.9}, "LDA against r²SCAN+rVV10": {"on_each_member's_sign": {"agree": 2, "disagree": 0}, "on_each_pair's_order": {"agree": 1, "disagree": 0}, "mean_difference": 0.0195, "mean_absolute_difference_as_percent_of_the_mean_size": 6.8, "mean_absolute_difference_in_changes_between_members_as_percent_of_their_mean_size": 6.9}}}, {"quantity": "the gap, in eV", "methods_and_checks": ["Plane-wave PAW DFT in VASP, for free-standing layers with static nuclei, each in its method's own structure. Any values in HSE06 or the RPA are instead single points on the r²SCAN+rVV10 structures. Each layer's type of structure is assumed, and it may never have been made in that form. The cell is hexagonal, with 5 atoms. In the polar form the planes are stacked as AbBcA from the bottom, so that the lower metal is fourfold and the upper one sixfold, and reversal swaps those. The polar shift is the middle anion's height over the metals' mean. A metal counts as sixfold if its second distance to that anion is under 1.38 times its first, unless both metals' are over 1.3 times and they have slid over 0.3 of the lattice constant from the stacking AbCaB. The barrier is the top of the path over the polar form, with that form's lattice held. Polarisations, energies and gaps weren't checked against measurements. r²SCAN+rVV10's polar displacements are 21% off those measured in bulk crystals."], "members": [{"member": "AlInSeTe₂ (Te–Al–Se–In–Te from the bottom)", "note": "Its two polarities differ, and r²SCAN+rVV10's barrier back is 48 meV. In PBEsol and LDA its energies are single points with 18×18 k-points, which is finer than in most cases. Its own record lists a doubt.", "r²SCAN+rVV10": 1.035, "r²SCAN": 1.101, "PBEsol": 0.73, "PBEsol with spin–orbit coupling": 0.444, "LDA": 0.664, "HSE06": 1.372}, {"member": "AlInS₂Se (S–Al–Se–In–S from the bottom)", "note": "In r²SCAN+rVV10, r²SCAN, PBEsol and LDA another form lies lower. In PBEsol and LDA its path has a deeper well, and so a climb that is greater than the barrier. Its two polarities differ, and r²SCAN+rVV10's barrier back is 38 meV.", "r²SCAN+rVV10": 1.626, "r²SCAN": 1.608, "PBEsol": 1.055, "PBEsol with spin–orbit coupling": 0.933, "LDA": 1.054, "HSE06": 1.944}], "agreement": {"margin": 0.02, "all methods": {"on_each_member's_sign": {"agree": 2, "disagree": 0}, "on_each_pair's_order": {"agree": 1, "disagree": 0}}, "r²SCAN against r²SCAN+rVV10": {"on_each_member's_sign": {"agree": 2, "disagree": 0}, "on_each_pair's_order": {"agree": 1, "disagree": 0}, "mean_difference": 0.024, "mean_absolute_difference_as_percent_of_the_mean_size": 3.2, "mean_absolute_difference_in_changes_between_members_as_percent_of_their_mean_size": 14.2}, "PBEsol against r²SCAN+rVV10": {"on_each_member's_sign": {"agree": 2, "disagree": 0}, "on_each_pair's_order": {"agree": 1, "disagree": 0}, "mean_difference": -0.438, "mean_absolute_difference_as_percent_of_the_mean_size": 32.9, "mean_absolute_difference_in_changes_between_members_as_percent_of_their_mean_size": 45.0}, "PBEsol with spin–orbit coupling against r²SCAN+rVV10": {"on_each_member's_sign": {"agree": 2, "disagree": 0}, "on_each_pair's_order": {"agree": 1, "disagree": 0}, "mean_difference": -0.642, "mean_absolute_difference_as_percent_of_the_mean_size": 48.3, "mean_absolute_difference_in_changes_between_members_as_percent_of_their_mean_size": 17.3}, "LDA against r²SCAN+rVV10": {"on_each_member's_sign": {"agree": 2, "disagree": 0}, "on_each_pair's_order": {"agree": 1, "disagree": 0}, "mean_difference": -0.471, "mean_absolute_difference_as_percent_of_the_mean_size": 35.4, "mean_absolute_difference_in_changes_between_members_as_percent_of_their_mean_size": 34.0}, "HSE06 against r²SCAN+rVV10": {"on_each_member's_sign": {"agree": 2, "disagree": 0}, "on_each_pair's_order": {"agree": 1, "disagree": 0}, "mean_difference": 0.328, "mean_absolute_difference_as_percent_of_the_mean_size": 24.6, "mean_absolute_difference_in_changes_between_members_as_percent_of_their_mean_size": 3.2}}}]}